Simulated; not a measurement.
{"series": "The residual resistivity of amorphous Ni–Al–N with Ni:Al about 3:2", "what_changes": "the share of N", "about": "These values are gathered from the members' own records, and the series may have further members that aren't given here. A pair of members is compared in the methods that have both. The methods disagree on it if two put it in opposite orders, each by more than any stated margin, and it's otherwise too close to tell if one is within that margin. Signs are counted likewise. A percentage is null where the mean size is within the margin. Agreement between methods doesn't show that they're right.", "quantities": [{"quantity": "the residual resistivity, in µΩ·cm", "methods_and_checks": ["The Kubo–Greenwood formula on plane-wave DFT in VASP, with our own extrapolation from an added scattering rate η to none, in three glasses of about 140 atoms that a learned potential quenched, with their atoms at rest after relaxations by a learned potential and then PBEsol. The cells' scatter leaves a value unsure by several per cent or more, in all the methods alike, so close members' order is unsure. We haven't tested the size of the glass's cell, or the speed of its quench. This method missed its lab check on glasses. r²SCAN (or PBEsol, for one with moments) was off by a factor of 1.5 on average, where our limit for passing is 1.35, against the measured resistivities of 14 amorphous alloys of transition metals with Si, Al or N. It was too low for 12 of them, and sevenfold too low for the richest in Si. It also put two of Ti with Si in the wrong order, among three pairs that differ only in composition. All were of two elements, only one had N, and none had Cu, Ru, Rh, Ir, B, C, O or two transition metals."], "members": [{"member": "10.0 at.% N", "note": "Its moments began parallel, and its electrons' spins never flip. Unaligned moments or spin–orbit coupling could raise the value. r²SCAN tends to overestimate metals' moments.", "PBEsol": 146.0, "r²SCAN": 152.0, "LDA": 145.0}, {"member": "25.0 at.% N", "note": "Its moments began parallel, and its electrons' spins never flip. Unaligned moments or spin–orbit coupling could raise the value. r²SCAN tends to overestimate metals' moments. Above about 300 µΩ·cm, localisation and the functionals' too small gaps matter, so the true value may be far higher. Its elements have begun to part, on the scale of the whole cell, so the value may depend on the cell's size.", "PBEsol": 280.0, "r²SCAN": 325.0, "LDA": 279.0}, {"member": "40.0 at.% N", "note": "Its moments began parallel, and its electrons' spins never flip. Unaligned moments or spin–orbit coupling could raise the value. r²SCAN tends to overestimate metals' moments. Above about 300 µΩ·cm, localisation and the functionals' too small gaps matter, so the true value may be far higher. The methods differ by over 30%. Up to 12 of a cell's light atoms ended within 1.6 Å of another, and so are bonded to each other. Its elements have begun to part, on the scale of the whole cell, so the value may depend on the cell's size. A relaxation stopped early, with forces of up to 0.29 eV/Å and pressures of up to 0.4 GPa.", "PBEsol": 477.0, "r²SCAN": 627.0, "LDA": 465.0}], "agreement": {"margin": 10.0, "all methods": {"on_each_member's_sign": {"agree": 3, "disagree": 0}, "on_each_pair's_order": {"agree": 3, "disagree": 0}}, "r²SCAN against PBEsol": {"on_each_member's_sign": {"agree": 3, "disagree": 0}, "on_each_pair's_order": {"agree": 3, "disagree": 0}, "mean_difference": 67.0, "mean_absolute_difference_as_percent_of_the_mean_size": 22.3, "mean_absolute_difference_in_changes_between_members_as_percent_of_their_mean_size": 43.5}, "LDA against PBEsol": {"on_each_member's_sign": {"agree": 3, "disagree": 0}, "on_each_pair's_order": {"agree": 3, "disagree": 0}, "mean_difference": -4.67, "mean_absolute_difference_as_percent_of_the_mean_size": 1.6, "mean_absolute_difference_in_changes_between_members_as_percent_of_their_mean_size": 3.3}}}]}